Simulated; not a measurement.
{"formula": "Pb4FeSb6S14", "space_group": "P2_1/c", "property": "band gap", "method": {"name": "HSE06, without phonons or spin–orbit coupling", "program": "dft", "known_error": "In our tests on 44 magnetic insulators of 3d metals, HSE06 missed the measured gap, mostly an edge of absorption, by 0.7 eV on average, and was usually too wide."}, "notes": ["HSE06's band edges were sought on its k-mesh, at points where the ground state's bands lie at or near their edges, and where its own levels pointed to a narrower gap. So a place that symmetry doesn't fix is usually taken from those bands, and is only rough.", "HSE06 can open a false gap in a magnetic chalcogenide, pnictide or intermetallic compound of V, Cr, Fe, Co or Ni that is really a metal, or make a real gap far too wide: in one of our tests three times the measured one.", "HSE06 with spin–orbit coupling isn't set up here for magnets.", "Spin–orbit coupling, which is left out, may change this gap.", "Coordinates of k are in the reciprocal axes of the conventional cell.", "The remaining notes are on the crystal's structure and ground state.", "r²SCAN's large moments can open a gap in a chalcogenide or pnictide of Fe, Co or Ni that is really a metal, as FeSe is, though a real gap may also be over twice as wide.", "r²SCAN can choose the wrong magnetic order, or give one to a crystal that really has none."], "caution": "The crystal's structure or ground state is in some doubt; see the notes after the results.", "values": {"band_gap_eV": 1.83, "gap_type": "indirect", "valence_top_at": "near k = (0.35, 0, 0.25)", "conduction_bottom_at": "Γ", "least_direct_gap_eV": 1.99, "least_direct_gap_at": "zone-boundary point k = (0, 0, 0.5)", "band_gap_with_spin_orbit_eV": null}, "structure": {"cell": {"a": 4.095, "b": 19.409, "c": 15.75, "beta": 92.14}, "sites": [["Pb", "4e", 0.0403, 0.1387, 0.1792], ["Pb", "4e", 0.0717, 0.2438, 0.4207], ["Fe", "2a", 0, 0, 0], ["Sb", "4e", 0.3544, 0.6611, 0.8751], ["Sb", "4e", 0.3591, 0.5548, 0.1052], ["Sb", "4e", 0.3918, 0.0579, 0.8172], ["S", "4e", 0.0133, 0.6017, 0.5831], ["S", "4e", 0.0303, 0.0083, 0.2844], ["S", "4e", 0.0572, 0.1062, 0.4985], ["S", "4e", 0.1039, 0.2027, 0.7172], ["S", "4e", 0.4107, 0.7304, 0.4538], ["S", "4e", 0.4382, 0.6617, 0.1869], ["S", "4e", 0.4726, 0.5449, 0.4064]], "relaxed_in": "r²SCAN", "starting_structure": "a measured one from the Crystallography Open Database"}, "ground_state": {"method": "r²SCAN", "program": "dft", "energy_above_hull_meV_per_atom": 14, "band_gap_eV": 0.63, "band_gap_with_spin_orbit_eV": 0.59, "magnetic_order": "antiferromagnetic", "kind_of_order_is_decided_in_this_method": false}, "notes_on_the_results": {"notes": ["The remaining notes are on the crystal's structure and ground state.", "The magnetic order is undecided, since the lowest states are too close to rank with confidence."]}, "run_times": {"this_property": ["HSE06 single point with band energies (50 atoms, 4 k-points, bands at 10 k-points, spin-polarised): 5.9 min on 32 vCPUs (AMD EPYC)."]}}